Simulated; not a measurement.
{"formula": "HfZrAu6", "space_group": "Pmm2", "property": "orbital make-up of the electronic states", "method": {"name": "r²SCAN, with Löwdin's projections of the states", "program": "our DFT code", "known_error": "In our tests on 61 crystals, our DFT code and VASP agreed within 0.05 eV on a centre and 1 point on a share nine times in ten, but another choice of orbitals often changes a share by 10 to 60% of itself, and typically moves a centre by 0.1 eV, or by 0.3 for an early metal's d and 0.7 for a metal's p."}, "notes": ["Our DFT code projects the states on free atoms' orbitals, made orthogonal by Löwdin's method, and our own script averages over energy, so counts and shares are approximate.", "A shell's centre is the mean energy of the middle 80% of its filled states, over all its element's atoms, and its marks are the means around their 10% and 90% points. Its count includes its share of the bonds, so a formally empty shell has one too.", "Energies are from the Fermi level, and states are counted down to −12 eV, or −17 for Hf 5d and Zr 4d. A shell may have gaps between its marks, so its centre is a mean and needn't be a level. Weight in a distant band can pull a mark far out, and the centre too.", "Densities of states are of both spins, and are converged to about 5%, except beside narrow peaks and in dips. Those at the Fermi level are averaged over about 0.1 eV, so beside a steep edge they take in its tail.", "The rest of the states lies in shells that aren't named, such as most elements' outer s, or in no orbital, as between the atoms. Most metals' empty p shells aren't projected on, so their neighbours' counts and shares take in part of that weight.", "These states are calculated without spin–orbit coupling, which would split Au 5d and Hf 5d."], "values": {"filled_shells": {"Hf 5d": {"electrons_per_atom": 3.1, "centre_eV": -3.28, "lower_mark_eV": -6.9, "upper_mark_eV": -0.4}, "Zr 4d": {"electrons_per_atom": 3.1, "centre_eV": -3.04, "lower_mark_eV": -6.8, "upper_mark_eV": -0.3}, "Au 5d": {"electrons_per_atom": 9.6, "centre_eV": -5.1, "lower_mark_eV": -6.8, "upper_mark_eV": -3.3}}, "states_at_the_fermi_level_per_eV_per_atom": 0.46, "mean_states_per_eV_per_atom_in_ranges_from_the_fermi_level": {"−1.5 to 0 eV": 0.4, "−0.3 to 0 eV": 0.42, "0 to 0.3 eV": 0.43, "0 to 1.5 eV": 0.43}, "shares_at_the_fermi_level_percent": {"Zr 4d": 32, "Hf 5d": 27, "Au 5d": 15, "the rest": 27}, "states_at_the_fermi_level_per_eV_per_atom_of_its_element": {"Hf 5d": 0.97, "Zr 4d": 1.16, "Au 5d": 0.088}}, "structure": {"cell": {"a": 4.831, "b": 6.098, "c": 4.918}, "sites": [["Hf", "1a", 0, 0, 0], ["Zr", "1d", 0.5, 0.5, 0.3217], ["Au", "1b", 0, 0.5, 1.0013], ["Au", "1c", 0.5, 0, 0.3173], ["Au", "2g", 0, 0.2506, 0.4965], ["Au", "2h", 0.5, 0.2452, 0.8247]], "relaxed_in": "r²SCAN", "starting_structure": "a calculated one from the Open Quantum Materials Database"}, "ground_state": {"method": "r²SCAN", "program": "our DFT code", "energy_above_hull_meV_per_atom": 0, "magnetic_order": "none"}, "notes_on_the_results": {"notes": ["Within 1.5 eV of the Fermi level the density of states, per eV and atom and averaged over about 0.1 eV, is highest (0.82) at the upper end of that range. Within 1.5 eV of the Fermi level it is lowest (0.28) at +0.80 eV."]}, "run_times": {"this_property": ["Our DFT code, r²SCAN single point with density of states (8 atoms, 336 k-points, 2,156-point k-mesh for the density of states): 44 s on 16 vCPUs (AMD EPYC)."]}}